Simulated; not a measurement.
{"conductor": "Ir (fcc)", "boundary": "Σ3 (112)[1-10] symmetric tilt boundary", "disorientation_deg": 60.0, "guest": "Cu", "series": ["The resistance that guests add to the Σ3 (112)[1-10] symmetric tilt boundary of Ir (fcc)", "The resistance that Cu adds to conductors' grain boundaries"], "method": "Landauer transmission at zero bias between two semi-infinite perfect crystals, from plane-wave PAW DFT in our DFT code, in r²SCAN, PBEsol, LAK (the meta-GGA of Lebeda, Aschebrock and Kümmel) and PBEsol+SOC (with spin–orbit coupling), all on one structure. The junction's potential comes from a slab of 62 atoms, with about 15 Å or more of each crystal, k-points that span 38 Å or more, a Gaussian smearing of 0.1 eV and no search for lower electronic states. Each crystal's potential comes from a bulk run of its own. The plane waves fade out smoothly around 570 eV in r²SCAN, 360 eV in PBEsol, 570 eV in LAK and 360 eV in PBEsol+SOC. The conductance per area, G, is averaged over the electrons' energies at 300 K, with the atoms at rest, and is summed over 1,050 inequivalent k-points in r²SCAN, which the program refined. With G₁ and G₂ the perfect crystals' ballistic conductances, the specific resistance is 1/G − (1/G₁ + 1/G₂)/2, a formula that takes the arriving electrons' directions to be randomised. 1 fΩ m² is 10⁻¹⁵ Ω m². Those sizes and methods are of the cell with 5.52 guests per nm². The clean boundary has the same cutoffs, in its own repeat.", "structure_found_by": "The clean boundary is flat, ordered and at 0 K. 2,336 trials on interatomic potentials, ranked by the learned potential PET-MAD, proposed its forms. r²SCAN relaxed the best in a periodic bicrystal, whose boundaries are about 13 Å apart, and this is the lowest that ended soundly, or the simplest that ties with it. It was then set between two perfect crystals at r²SCAN's lattice, which were held at the offset of that bicrystal's grains, and r²SCAN relaxed the 19 Å between them again, in a slab with about 7 Å or more of each. At 1.38 guests per nm², a learned potential proposed the guest's sites, r²SCAN relaxed 5 of them, and the lowest sound one was taken. Each denser cell starts from that site in a smaller repeat, with no new search, so it needn't be the lowest form at its coverage, and whether it would form wasn't calculated. Every cell was relaxed as a bicrystal with guests at one of its two boundaries, whose grains could part and slide, and then between perfect crystals as the clean one was. The guests are an ordered array, and not a random one. The dilute guest had no moment over 0.1 μB, so no cell has spin.", "tests": "On 15 ordered grain boundaries in 11 conductors, 25 Å of each crystal in the slab changed the resistance by at most 0.5%. Relaxing a region about 10 Å thicker around each of those boundaries changed its resistance by at most 2%. As a second code, SIESTA with TBtrans repeated 200 of our smaller ordered boundaries in PBEsol, on the same structures and by the same formula. Of those, 95 had a guest, and 183 were drawn at random. It gave no result on 2 more. Our DFT code's whole resistance differed from SIESTA's by a median 1.3%, and by at most 20%. In seven null tests, in which the guest was the host's own atom in a shaken supercell, the resistance came within 1.5% of the clean boundary's, and our margin for a real change is twice that. Without the refined run, what the guests add in the main method moved by a median 0.2% of the clean boundary's resistance, and by at most 3%, in 51 cells of 19 cases. A null test at copper's coherent twin was then 3.6% off, so without that run the margin is 7% at a boundary that reflects under a tenth.", "lab_check": "We found no usable measurement of what a known amount of an impurity adds to a boundary's resistance. On elemental metals' clean boundaries this method missed its lab check, as in earlier studies, since real polycrystals resisted up to several times as much.", "the_dilute_site": {"about": "In r²SCAN, PBEsol and RPBE, on r²SCAN's structures, scaled to each method's lattice, at a fixed length and at 0 K. A negative energy favours the boundary over the guest's lowest site in the bulk. In 20 tests, twice the area moved such an energy by about 0.04 eV on average (3 to 6% of the mean size), and by 0.2 eV at most. The lab check above isn't of these energies.", "sort": "in place of Ir", "distance_from_the_boundary's_plane_A": 3.71, "segregation_energy_eV": {"r²SCAN": -0.22, "PBEsol": -0.2, "RPBE": -0.19}}, "by_coverage": [{"guests_per_nm2": 1.38, "guests'_spacing_along_their_rows_and_between_those_A": [8.6, 8.4], "doubts": ["Some of these results are doubtful; see the notes after them."], "results": {"r²SCAN": {"specific_resistance_fOhm_m2": 0.661, "conductance_per_fOhm_m2": 0.86, "perfect_crystal's_ballistic_conductance_per_fOhm_m2": 1.99, "percent_of_channels_reflected": 56.9, "program's_estimate_of_the_k_sum's_error_in_the_conductance_percent": 0.9}, "PBEsol": {"specific_resistance_fOhm_m2": 0.646, "conductance_per_fOhm_m2": 0.8746, "perfect_crystal's_ballistic_conductance_per_fOhm_m2": 2.01, "percent_of_channels_reflected": 56.5, "program's_estimate_of_the_k_sum's_error_in_the_conductance_percent": 0.9}, "LAK": {"specific_resistance_fOhm_m2": 0.696, "conductance_per_fOhm_m2": 0.8289, "perfect_crystal's_ballistic_conductance_per_fOhm_m2": 1.96, "percent_of_channels_reflected": 57.7, "program's_estimate_of_the_k_sum's_error_in_the_conductance_percent": 0.9}, "PBEsol+SOC": {"specific_resistance_fOhm_m2": 0.694, "conductance_per_fOhm_m2": 0.8197, "perfect_crystal's_ballistic_conductance_per_fOhm_m2": 1.9, "percent_of_channels_reflected": 56.9, "program's_estimate_of_the_k_sum's_error_in_the_conductance_percent": 0.9}}, "clean_boundary's_specific_resistance_fOhm_m2": {"r²SCAN": 0.575, "PBEsol": 0.563, "LAK": 0.603, "PBEsol+SOC": 0.602}, "added_resistance_fOhm_m2": {"r²SCAN": 0.087, "PBEsol": 0.084, "LAK": 0.093, "PBEsol+SOC": 0.092}, "added_as_percent_of_the_clean": {"r²SCAN": 15, "PBEsol": 15, "LAK": 15, "PBEsol+SOC": 15}, "agreement": "All 4 methods with a value have it raise the resistance, by 15%.", "in_r²SCAN": {"guest's_neighbours_within_1.25_times_its_shortest_bonds_A": {"Ir": [2.67, 2.67, 2.68, 2.68, 2.68, 2.7, 2.7, 2.74, 2.74, 2.74, 2.74, 2.8]}, "widening_over_the_clean_boundary_A": -0.02, "grains'_slide_from_the_start_A": 0.0, "largest_change_in_a_distance_under_3.5_A_from_the_start_A": 0.01, "guest's_Bader_charge_e": 0.39}, "notes_on_the_results": {"doubts": ["In r²SCAN and PBEsol and LAK and PBEsol+SOC this cell or the clean one lacks the second, refined self-consistent run, so their difference is less sure."]}}, {"guests_per_nm2": 2.76, "guests'_spacing_along_their_rows_and_between_those_A": [5.4, 6.7], "doubts": ["Some of these results are doubtful; see the notes after them."], "results": {"r²SCAN": {"specific_resistance_fOhm_m2": 0.737, "conductance_per_fOhm_m2": 0.8083, "perfect_crystal's_ballistic_conductance_per_fOhm_m2": 2.0, "percent_of_channels_reflected": 59.6, "program's_estimate_of_the_k_sum's_error_in_the_conductance_percent": 0.8}, "PBEsol": {"specific_resistance_fOhm_m2": 0.724, "conductance_per_fOhm_m2": 0.8188, "perfect_crystal's_ballistic_conductance_per_fOhm_m2": 2.01, "percent_of_channels_reflected": 59.3, "program's_estimate_of_the_k_sum's_error_in_the_conductance_percent": 0.8}, "LAK": {"specific_resistance_fOhm_m2": 0.775, "conductance_per_fOhm_m2": 0.7802, "perfect_crystal's_ballistic_conductance_per_fOhm_m2": 1.97, "percent_of_channels_reflected": 60.4, "program's_estimate_of_the_k_sum's_error_in_the_conductance_percent": 0.9}, "PBEsol+SOC": {"specific_resistance_fOhm_m2": 0.774, "conductance_per_fOhm_m2": 0.769, "perfect_crystal's_ballistic_conductance_per_fOhm_m2": 1.9, "percent_of_channels_reflected": 59.5, "program's_estimate_of_the_k_sum's_error_in_the_conductance_percent": 0.8}}, "clean_boundary's_specific_resistance_fOhm_m2": {"r²SCAN": 0.575, "PBEsol": 0.563, "LAK": 0.603, "PBEsol+SOC": 0.602}, "added_resistance_fOhm_m2": {"r²SCAN": 0.162, "PBEsol": 0.161, "LAK": 0.172, "PBEsol+SOC": 0.172}, "added_as_percent_of_the_clean": {"r²SCAN": 28, "PBEsol": 29, "LAK": 28, "PBEsol+SOC": 29}, "agreement": "All 4 methods with a value have it raise the resistance, by 28% to 29%.", "in_r²SCAN": {"guest's_neighbours_within_1.25_times_its_shortest_bonds_A": {"Ir": [2.66, 2.66, 2.67, 2.67, 2.69, 2.7, 2.7, 2.72, 2.72, 2.74, 2.75, 2.81]}, "widening_over_the_clean_boundary_A": -0.04, "grains'_slide_from_the_start_A": 0.0, "largest_change_in_a_distance_under_3.5_A_from_the_start_A": 0.06, "guest's_Bader_charge_e": 0.4}, "notes_on_the_results": {"doubts": ["In r²SCAN and PBEsol and LAK and PBEsol+SOC this cell or the clean one lacks the second, refined self-consistent run, so their difference is less sure."]}}, {"guests_per_nm2": 5.52, "guests'_spacing_along_their_rows_and_between_those_A": [2.7, 6.7], "doubts": ["Some of these results are doubtful; see the notes after them."], "results": {"r²SCAN": {"specific_resistance_fOhm_m2": 0.826, "conductance_per_fOhm_m2": 0.7536, "perfect_crystal's_ballistic_conductance_per_fOhm_m2": 2.0, "percent_of_channels_reflected": 62.3, "program's_estimate_of_the_k_sum's_error_in_the_conductance_percent": 0.8}, "PBEsol": {"specific_resistance_fOhm_m2": 0.802, "conductance_per_fOhm_m2": 0.7698, "perfect_crystal's_ballistic_conductance_per_fOhm_m2": 2.01, "percent_of_channels_reflected": 61.7, "program's_estimate_of_the_k_sum's_error_in_the_conductance_percent": 0.7}, "LAK": {"specific_resistance_fOhm_m2": 0.876, "conductance_per_fOhm_m2": 0.7224, "perfect_crystal's_ballistic_conductance_per_fOhm_m2": 1.97, "percent_of_channels_reflected": 63.3, "program's_estimate_of_the_k_sum's_error_in_the_conductance_percent": 0.8}, "PBEsol+SOC": {"specific_resistance_fOhm_m2": 0.867, "conductance_per_fOhm_m2": 0.7184, "perfect_crystal's_ballistic_conductance_per_fOhm_m2": 1.9, "percent_of_channels_reflected": 62.3, "program's_estimate_of_the_k_sum's_error_in_the_conductance_percent": 0.9}}, "clean_boundary's_specific_resistance_fOhm_m2": {"r²SCAN": 0.575, "PBEsol": 0.563, "LAK": 0.603, "PBEsol+SOC": 0.602}, "added_resistance_fOhm_m2": {"r²SCAN": 0.252, "PBEsol": 0.239, "LAK": 0.272, "PBEsol+SOC": 0.265}, "added_as_percent_of_the_clean": {"r²SCAN": 44, "PBEsol": 43, "LAK": 45, "PBEsol+SOC": 44}, "agreement": "All 4 methods with a value have it raise the resistance, by 43% to 45%.", "in_r²SCAN": {"guest's_neighbours_within_1.25_times_its_shortest_bonds_A": {"Ir": [2.63, 2.63, 2.65, 2.65, 2.68, 2.68, 2.68, 2.74, 2.74, 2.84], "Cu": [2.72, 2.72]}, "widening_over_the_clean_boundary_A": -0.11, "grains'_slide_from_the_start_A": 0.01, "largest_change_in_a_distance_under_3.5_A_from_the_start_A": 0.07, "guest's_Bader_charge_e": 0.34}, "notes_on_the_results": {"doubts": ["In r²SCAN and PBEsol and LAK and PBEsol+SOC this cell or the clean one lacks the second, refined self-consistent run, so their difference is less sure."]}}], "the_boundary": {"about": "In r²SCAN, for the clean boundary in the periodic bicrystal. A bond joins atoms within 3.28 Å. An atom is disturbed if its neighbours lie, as a root mean square, over a tenth of the shortest bond from their places in either grain.", "lattice_constants_A": [3.845, 3.845, 3.845], "energy_J_m2": 0.97, "excess_volume_A3_per_A2": 0.23, "repeat's_area_A2": 18.1, "the_boundary's_plane_is": "a glide plane", "disturbed_atoms_per_nm2": 33.1, "net_bonds_missing_per_nm2": 22.1, "shortest_distances_A": {"bicrystal": {"Ir–Ir": 2.62}, "bulk": {"Ir–Ir": 2.72}}}, "structure_at_5.52_guests_per_nm2": {"guest's_place_among_the_atoms_between_counted_from_0": 7, "repeat_in_the_plane_A": [[2.7188, 0.0, 0.0], [0.0, 6.6597, 0.0]], "lower_crystal": {"fills_the_heights_below_A": 3.26, "vectors_A": [[-2.7188, 0.0, 0.0], [0.0, -6.6597, 0.0], [1.3594, -2.2199, 0.7849]], "atoms_A": [["Ir", 0.677, 6.094, 6.007]]}, "atoms_between_A": [["Ir", 2.036, 6.093, 3.66], ["Ir", 0.677, 3.88, 4.438], ["Ir", 2.036, 1.656, 5.207], ["Ir", 0.677, 6.089, 6.043], ["Ir", 2.036, 3.864, 6.768], ["Ir", 0.677, 1.668, 7.559], ["Ir", 2.036, 6.115, 8.369], ["Cu", 0.677, 3.901, 9.037], ["Ir", 2.036, 1.678, 9.897], ["Ir", 0.677, 6.182, 10.723], ["Ir", 2.036, 3.945, 11.284], ["Ir", 0.677, 1.778, 12.164], ["Ir", 0.677, 5.042, 13.212], ["Ir", 2.036, 0.554, 14.047], ["Ir", 0.677, 2.793, 14.717], ["Ir", 2.036, 4.988, 15.524], ["Ir", 0.677, 0.557, 16.368], ["Ir", 2.036, 2.778, 17.094], ["Ir", 0.677, 4.992, 17.902], ["Ir", 2.036, 0.547, 18.697], ["Ir", 0.677, 2.773, 19.45], ["Ir", 2.036, 4.99, 20.259], ["Ir", 0.677, 0.553, 21.049], ["Ir", 2.036, 2.774, 21.812]], "upper_crystal": {"fills_the_heights_above_A": 22.219, "vectors_A": [[2.7188, 0.0, 0.0], [0.0, 6.6597, 0.0], [-1.3594, 2.2199, 0.7849]], "atoms_A": [["Ir", 2.036, 0.559, 18.687]]}}, "run_times": ["r²SCAN relaxation between two leads, in our DFT code, 2 runs (42 atoms): 56 to 294 s each on 16 vCPUs (AMD EPYC, Intel Xeon Platinum 8375C).", "r²SCAN relaxation of a bicrystal and its third vector, in our DFT code (128 atoms): 15 s on one H100.", "r²SCAN relaxation of a bicrystal and its third vector, in our DFT code (128 atoms): 101 s on 32 vCPUs (AMD EPYC 9755).", "r²SCAN relaxation between two leads, in our DFT code, 2 runs (84 to 168 atoms): 21 to 44 s each on one H100.", "r²SCAN transmission in our DFT code, in which at least one calculation stopped for want of memory: 1,611 s on 32 vCPUs (AMD EPYC 9755).", "r²SCAN transmission in our DFT code (248 atoms): 366 s on one H100.", "PBEsol transmission in our DFT code, 2 runs (124 to 248 atoms): 1,278 to 5,655 s each on 32 vCPUs (AMD EPYC 9755, Intel Xeon).", "LAK transmission in our DFT code, in which at least one calculation stopped for want of memory (248 atoms): 929 s on 32 vCPUs (AMD EPYC).", "LAK transmission in our DFT code (248 atoms): 442 s on one H100.", "PBEsol+SOC transmission in our DFT code, 2 runs (124 to 248 atoms): 388 to 1,559 s each on one H100.", "r²SCAN transmission in our DFT code, 2 runs (62 atoms): 892 to 1,889 s each on 16 vCPUs (Intel Xeon, Intel Xeon Platinum 8488C).", "PBEsol transmission in our DFT code, 2 runs (62 atoms): 471 to 2,546 s each on 16 vCPUs (AMD EPYC 9755, Intel Xeon).", "LAK transmission in our DFT code, 2 runs (62 atoms): 877 to 3,783 s each on 16 vCPUs (Intel Xeon, Intel Xeon Platinum 8488C).", "PBEsol+SOC transmission in our DFT code, 2 runs (62 atoms): 2,794 to 2,880 s each on 32 vCPUs (AMD EPYC, Intel Xeon).", "r²SCAN relaxation of a bicrystal and its third vector, in our DFT code, 4 runs (32 to 64 atoms): 42 to 132 s each on 16 vCPUs (AMD EPYC, Intel Xeon 6975P-C).", "r²SCAN transmission in our DFT code (124 atoms): 1,221 s on 32 vCPUs (AMD EPYC).", "LAK transmission in our DFT code (124 atoms): 3,022 s on 32 vCPUs (AMD EPYC 9755)."]}